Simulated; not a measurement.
{"material": "amorphous Ta₀.₆Si₀.₄O₂.₃ on GaN", "family": "amorphous insulators on GaN and silicon carbide", "design": {"channel": "GaN", "host": "Ta", "guest": "Si", "share": 0.4, "nitrogen": 0}, "what": "one periodic stack of amorphous Ta₀.₆Si₀.₄O₂.₃ and GaN(0001), with two interfaces", "formula": "Ga120Ta20H18N120O85Si13", "method": "Quenched from the melt with the learned potential PET-MAD, and partly relaxed in r²SCAN with the channel's inner planes held. The barriers use this stack's line-up, HSE06 edges for the channel, and dielectric-dependent PBE0 edges for the vibrating glass. The channel is two mirrored halves, whose backs are capped with hydrogen and face each other across a gap.", "check_against_measurements": {"summary": "Barriers for holes were compared with 18 photoemission values from three groups, mostly of simple oxides on GaN. A change of insulator within one group's values was 0.63 eV off, against 1.03 eV for predicting no change, but among the metal oxides alone it was hardly better than predicting no change. Barriers for electrons failed the same check (1.6 eV off, no better than no change), and oxynitrides, the interface's own dipole and the other properties are unchecked.", "properties": {"barrier for holes": {"bar": "missed, with an error in a change of 0.63 eV, where 0.5 was allowed and predicting no change gives 1.03", "least_change_taken_as_resolved": "0.65 eV"}}, "failed": {"barrier for electrons": "an error in a change of 1.63 eV, against a bar of 0.50 and 1.60 for predicting no change"}}, "known_limit": "Against 12 measured cases on GaN and SiC, ten of this method's conduction edges were within about 0.8 eV, as often high as low. MgO's was about 3 eV too low, and that of an oxide of Al and Ti 1.5 eV too high. So a change in the barrier for electrons between insulators was no better than predicting none.", "caveats": ["By our own rule, a cell is partly crystallised if its cations' strongest Bragg peak is over half a perfect crystal's. Glassy ones have 0.15 to 0.4 of it, and some lie between.", "The hybrid's gaps of these glasses can miss those of real films by about 2 eV either way. Silica's is 9.9 eV against a measured 8.9 (Afanas'ev and Stesmans, 2000), and MgO's barriers on GaN are 2.3 eV for holes and 0.1 for electrons, against a measured 1.2 and 2.8 (Supardan and colleagues, 2019)."], "against_photoemission": "This very pair wasn't compared. In the check's Ta₂O₅ on GaN, the insulator's conduction edge over the channel's valence edge is 0.78 eV above one group's measured value, and the barrier for holes is 0.44 eV above one group's measured value. This design may miss by another amount.", "quench_ps": 13.8, "partly_crystallised": false, "strongest_bragg_peak_of_the_cations": 0.248, "barriers_ev": {"electrons": 2.435, "holes": 0.789}, "r2scan_gap_at_one_k_point_ev": 1.969, "largest_force_left_ev_angstrom": 0.15, "structure_from_learned_potential": {"lattice_angstrom": [[9.567, 5.524, 0.0], [-9.567, 5.524, 0.0], [0.0, 0.0, 46.862]], "sites_fractional": [["Ga", 0.0007, 0.5003, 0.5987], ["Ga", 0.1704, 0.8363, 0.5987], ["Ga", 0.9865, 0.9874, 0.6009], ["Ga", 0.1658, 0.3313, 0.5994], ["Ga", 0.3337, 0.6628, 0.5979], ["Ga", 0.3312, 0.1638, 0.5989], ["Ga", 0.4904, 0.4928, 0.5999], ["Ga", 0.6644, 0.8369, 0.5997], ["Ga", 0.5008, 0.9964, 0.5965], ["Ga", 0.6661, 0.3326, 0.5947], ["Ga", 0.8326, 0.6685, 0.593], ["Ga", 0.8389, 0.1654, 0.5986], ["N", 0.1671, 0.6678, 0.5858], ["N", 0.3352, 0.0014, 0.5839], ["N", 0.1591, 0.158, 0.5874], ["N", 0.3297, 0.4931, 0.584], ["N", 0.4971, 0.8293, 0.5838], ["N", 0.496, 0.3311, 0.5842], ["N", 0.6609, 0.6636, 0.5872], ["N", 0.8303, 0.9976, 0.5837], ["N", 0.6708, 0.1658, 0.5853], ["N", 0.8351, 0.5022, 0.5839], ["N", 0.002, 0.8314, 0.5846], ["N", 0.0017, 0.3349, 0.5849], ["Ga", 0.1671, 0.6671, 0.5438], ["Ga", 0.3337, 0.0006, 0.5429], ["Ga", 0.1652, 0.1653, 0.5445], ["Ga", 0.3325, 0.4986, 0.5431], ["Ga", 0.4996, 0.8325, 0.5429], ["Ga", 0.4982, 0.333, 0.543], ["Ga", 0.664, 0.6663, 0.5435], ["Ga", 0.8332, 0.9997, 0.5432], ["Ga", 0.6678, 0.1657, 0.5431], ["Ga", 0.8346, 0.5, 0.5422], ["Ga", 0.002, 0.835, 0.5428], ["Ga", 0.0005, 0.3333, 0.5435], ["N", 0.0, 0.5, 0.5296], ["N", 0.1667, 0.8333, 0.5296], ["N", 0.0, 0.0, 0.5296], ["N", 0.1667, 0.3333, 0.5296], ["N", 0.3333, 0.6667, 0.5296], ["N", 0.3333, 0.1667, 0.5296], ["N", 0.5, 0.5, 0.5296], ["N", 0.6667, 0.8333, 0.5296], ["N", 0.5, 0.0, 0.5296], ["N", 0.6667, 0.3333, 0.5296], ["N", 0.8333, 0.6667, 0.5296], ["N", 0.8333, 0.1667, 0.5296], ["Ga", 0.0, 0.5, 0.4879], ["Ga", 0.1667, 0.8333, 0.4879], ["Ga", 0.0, 0.0, 0.4879], ["Ga", 0.1667, 0.3333, 0.4879], ["Ga", 0.3333, 0.6667, 0.4879], ["Ga", 0.3333, 0.1667, 0.4879], ["Ga", 0.5, 0.5, 0.4879], ["Ga", 0.6667, 0.8333, 0.4879], ["Ga", 0.5, 0.0, 0.4879], ["Ga", 0.6667, 0.3333, 0.4879], ["Ga", 0.8333, 0.6667, 0.4879], ["Ga", 0.8333, 0.1667, 0.4879], ["N", 0.1667, 0.6667, 0.4742], ["N", 0.3333, 1.0, 0.4742], ["N", 0.1667, 0.1667, 0.4742], ["N", 0.3333, 0.5, 0.4742], ["N", 0.5, 0.8333, 0.4742], ["N", 0.5, 0.3333, 0.4742], ["N", 0.6667, 0.6667, 0.4742], ["N", 0.8333, 1.0, 0.4742], ["N", 0.6667, 0.1667, 0.4742], ["N", 0.8333, 0.5, 0.4742], ["N", 0.0, 0.8333, 0.4742], ["N", 1.0, 0.3333, 0.4742], ["Ga", 0.1667, 0.6667, 0.4325], ["Ga", 0.3333, 1.0, 0.4325], ["Ga", 0.1667, 0.1667, 0.4325], ["Ga", 0.3333, 0.5, 0.4325], ["Ga", 0.5, 0.8333, 0.4325], ["Ga", 0.5, 0.3333, 0.4325], ["Ga", 0.6667, 0.6667, 0.4325], ["Ga", 0.8333, 1.0, 0.4325], ["Ga", 0.6667, 0.1667, 0.4325], ["Ga", 0.8333, 0.5, 0.4325], ["Ga", 0.0, 0.8333, 0.4325], ["Ga", 1.0, 0.3333, 0.4325], ["N", 0.0, 0.5, 0.4188], ["N", 0.1667, 0.8333, 0.4188], ["N", 0.0, 0.0, 0.4188], ["N", 0.1667, 0.3333, 0.4188], ["N", 0.3333, 0.6667, 0.4188], ["N", 0.3333, 0.1667, 0.4188], ["N", 0.5, 0.5, 0.4188], ["N", 0.6667, 0.8333, 0.4188], ["N", 0.5, 0.0, 0.4188], ["N", 0.6667, 0.3333, 0.4188], ["N", 0.8333, 0.6667, 0.4188], ["N", 0.8333, 0.1667, 0.4188], ["Ga", 0.0, 0.5, 0.377], ["Ga", 0.1667, 0.8333, 0.377], ["Ga", 0.0, 0.0, 0.377], ["Ga", 0.1667, 0.3333, 0.377], ["Ga", 0.3333, 0.6667, 0.377], ["Ga", 0.3333, 0.1667, 0.377], ["Ga", 0.5, 0.5, 0.377], ["Ga", 0.6667, 0.8333, 0.377], ["Ga", 0.5, 0.0, 0.377], ["Ga", 0.6667, 0.3333, 0.377], ["Ga", 0.8333, 0.6667, 0.377], ["Ga", 0.8333, 0.1667, 0.377], ["N", 0.1667, 0.6667, 0.3634], ["N", 0.3333, 1.0, 0.3634], ["N", 0.1667, 0.1667, 0.3634], ["N", 0.3333, 0.5, 0.3634], ["N", 0.5, 0.8333, 0.3634], ["N", 0.5, 0.3333, 0.3634], ["N", 0.6667, 0.6667, 0.3634], ["N", 0.8333, 1.0, 0.3634], ["N", 0.6667, 0.1667, 0.3634], ["N", 0.8333, 0.5, 0.3634], ["N", 0.0, 0.8333, 0.3634], ["N", 1.0, 0.3333, 0.3634], ["H", 0.3333, 1.0, 0.3416], ["H", 0.1667, 0.1667, 0.3416], ["H", 0.3333, 0.5, 0.3416], ["H", 0.5, 0.8333, 0.3416], ["H", 0.6667, 0.6667, 0.3416], ["H", 0.6667, 0.1667, 0.3416], ["H", 0.8333, 0.5, 0.3416], ["H", 0.0, 0.8333, 0.3416], ["H", 1.0, 0.3333, 0.3416], ["Ga", 0.9986, 0.5034, 0.0008], ["Ga", 0.1618, 0.834, 0.9982], ["Ga", 0.9895, 0.991, 0.9971], ["Ga", 0.1699, 0.3439, 0.9999], ["Ga", 0.3325, 0.6672, 0.0007], ["Ga", 0.3357, 0.1709, 0.9986], ["Ga", 0.4952, 0.4955, 0.9996], ["Ga", 0.6653, 0.8337, 0.0061], ["Ga", 0.5027, 0.0079, 0.0062], ["Ga", 0.6694, 0.348, 0.9999], ["Ga", 0.8402, 0.6856, 0.0013], ["Ga", 0.8485, 0.1745, 0.9987], ["N", 0.1682, 0.6713, 0.0129], ["N", 0.3321, 0.0003, 0.0128], ["N", 0.1621, 0.1656, 0.0104], ["N", 0.335, 0.5041, 0.0152], ["N", 0.5013, 0.8393, 0.0144], ["N", 0.4987, 0.3338, 0.0147], ["N", 0.6632, 0.6658, 0.0132], ["N", 0.8311, 0.9998, 0.014], ["N", 0.6751, 0.1754, 0.0107], ["N", 0.8361, 0.5141, 0.0148], ["N", 0.0075, 0.842, 0.0163], ["N", 0.0024, 0.3391, 0.0151], ["Ga", 0.1662, 0.6673, 0.0548], ["Ga", 0.3304, 0.9996, 0.0554], ["Ga", 0.1655, 0.1661, 0.0538], ["Ga", 0.3331, 0.4997, 0.0558], ["Ga", 0.4989, 0.8325, 0.0569], ["Ga", 0.4996, 0.3333, 0.0555], ["Ga", 0.6661, 0.6643, 0.0559], ["Ga", 0.8355, 0.0014, 0.0558], ["Ga", 0.6704, 0.1702, 0.0552], ["Ga", 0.8345, 0.5024, 0.0556], ["Ga", 0.0013, 0.8346, 0.0563], ["Ga", 0.0011, 0.3346, 0.0557], ["N", 0.0, 0.5, 0.0691], ["N", 0.1667, 0.8333, 0.0691], ["N", 0.0, 0.0, 0.0691], ["N", 0.1667, 0.3333, 0.0691], ["N", 0.3333, 0.6667, 0.0691], ["N", 0.3333, 0.1667, 0.0691], ["N", 0.5, 0.5, 0.0691], ["N", 0.6667, 0.8333, 0.0691], ["N", 0.5, 0.0, 0.0691], ["N", 0.6667, 0.3333, 0.0691], ["N", 0.8333, 0.6667, 0.0691], ["N", 0.8333, 0.1667, 0.0691], ["Ga", 0.0, 0.5, 0.1108], ["Ga", 0.1667, 0.8333, 0.1108], ["Ga", 0.0, 0.0, 0.1108], ["Ga", 0.1667, 0.3333, 0.1108], ["Ga", 0.3333, 0.6667, 0.1108], ["Ga", 0.3333, 0.1667, 0.1108], ["Ga", 0.5, 0.5, 0.1108], ["Ga", 0.6667, 0.8333, 0.1108], ["Ga", 0.5, 0.0, 0.1108], ["Ga", 0.6667, 0.3333, 0.1108], ["Ga", 0.8333, 0.6667, 0.1108], ["Ga", 0.8333, 0.1667, 0.1108], ["N", 0.1667, 0.6667, 0.1245], ["N", 0.3333, 1.0, 0.1245], ["N", 0.1667, 0.1667, 0.1245], ["N", 0.3333, 0.5, 0.1245], ["N", 0.5, 0.8333, 0.1245], ["N", 0.5, 0.3333, 0.1245], ["N", 0.6667, 0.6667, 0.1245], ["N", 0.8333, 1.0, 0.1245], ["N", 0.6667, 0.1667, 0.1245], ["N", 0.8333, 0.5, 0.1245], ["N", 0.0, 0.8333, 0.1245], ["N", 1.0, 0.3333, 0.1245], ["Ga", 0.1667, 0.6667, 0.1663], ["Ga", 0.3333, 1.0, 0.1663], ["Ga", 0.1667, 0.1667, 0.1663], ["Ga", 0.3333, 0.5, 0.1663], ["Ga", 0.5, 0.8333, 0.1663], ["Ga", 0.5, 0.3333, 0.1663], ["Ga", 0.6667, 0.6667, 0.1663], ["Ga", 0.8333, 1.0, 0.1663], ["Ga", 0.6667, 0.1667, 0.1663], ["Ga", 0.8333, 0.5, 0.1663], ["Ga", 0.0, 0.8333, 0.1663], ["Ga", 1.0, 0.3333, 0.1663], ["N", 0.0, 0.5, 0.1799], ["N", 0.1667, 0.8333, 0.1799], ["N", 0.0, 0.0, 0.1799], ["N", 0.1667, 0.3333, 0.1799], ["N", 0.3333, 0.6667, 0.1799], ["N", 0.3333, 0.1667, 0.1799], ["N", 0.5, 0.5, 0.1799], ["N", 0.6667, 0.8333, 0.1799], ["N", 0.5, 0.0, 0.1799], ["N", 0.6667, 0.3333, 0.1799], ["N", 0.8333, 0.6667, 0.1799], ["N", 0.8333, 0.1667, 0.1799], ["Ga", 0.0, 0.5, 0.2217], ["Ga", 0.1667, 0.8333, 0.2217], ["Ga", 0.0, 0.0, 0.2217], ["Ga", 0.1667, 0.3333, 0.2217], ["Ga", 0.3333, 0.6667, 0.2217], ["Ga", 0.3333, 0.1667, 0.2217], ["Ga", 0.5, 0.5, 0.2217], ["Ga", 0.6667, 0.8333, 0.2217], ["Ga", 0.5, 0.0, 0.2217], ["Ga", 0.6667, 0.3333, 0.2217], ["Ga", 0.8333, 0.6667, 0.2217], ["Ga", 0.8333, 0.1667, 0.2217], ["N", 0.1667, 0.6667, 0.2353], ["N", 0.3333, 1.0, 0.2353], ["N", 0.1667, 0.1667, 0.2353], ["N", 0.3333, 0.5, 0.2353], ["N", 0.5, 0.8333, 0.2353], ["N", 0.5, 0.3333, 0.2353], ["N", 0.6667, 0.6667, 0.2353], ["N", 0.8333, 1.0, 0.2353], ["N", 0.6667, 0.1667, 0.2353], ["N", 0.8333, 0.5, 0.2353], ["N", 0.0, 0.8333, 0.2353], ["N", 1.0, 0.3333, 0.2353], ["H", 0.3333, 1.0, 0.2571], ["H", 0.1667, 0.1667, 0.2571], ["H", 0.3333, 0.5, 0.2571], ["H", 0.5, 0.8333, 0.2571], ["H", 0.6667, 0.6667, 0.2571], ["H", 0.6667, 0.1667, 0.2571], ["H", 0.8333, 0.5, 0.2571], ["H", 0.0, 0.8333, 0.2571], ["H", 1.0, 0.3333, 0.2571], ["O", 0.9007, 0.9013, 0.6343], ["Ta", 0.203, 0.7253, 0.7117], ["O", 0.0152, 0.871, 0.805], ["O", 0.1643, 0.3292, 0.6398], ["O", 0.8796, 0.633, 0.9377], ["O", 0.0022, 0.975, 0.8549], ["O", 0.6107, 0.6994, 0.7446], ["Ta", 0.3374, 0.8098, 0.7853], ["O", 0.015, 0.3347, 0.681], ["Ta", 0.6923, 0.1941, 0.7049], ["O", 0.1168, 0.3273, 0.7399], ["O", 0.6987, 0.9147, 0.8856], ["Si", 0.0576, 0.2528, 0.9447], ["O", 0.9934, 0.0915, 0.675], ["O", 0.3771, 0.6923, 0.9634], ["O", 0.5509, 0.1755, 0.7326], ["O", 0.0955, 0.7843, 0.7324], ["Ta", 0.3893, 0.5706, 0.9371], ["O", 0.9753, 0.4018, 0.7746], ["Ta", 0.6234, 0.7167, 0.8801], ["O", 0.669, 0.365, 0.6329], ["O", 0.9622, 0.8993, 0.7487], ["O", 0.7512, 0.8107, 0.6896], ["Si", 0.4116, 0.9825, 0.8492], ["O", 0.5806, 0.5126, 0.803], ["Ta", 0.8726, 0.9172, 0.8237], ["O", 0.8844, 0.8316, 0.9692], ["O", 0.7767, 0.0206, 0.832], ["O", 0.6511, 0.8721, 0.6368], ["O", 0.1866, 0.1676, 0.8863], ["O", 0.1494, 0.6703, 0.7888], ["Si", 0.542, 0.3898, 0.8739], ["O", 0.0335, 0.5096, 0.7228], ["O", 0.7062, 0.0569, 0.6856], ["O", 0.061, 0.7618, 0.8735], ["O", 0.9912, 0.492, 0.8839], ["O", 0.4895, 0.2798, 0.9005], ["O", 0.49, 0.6322, 0.6862], ["O", 0.2125, 0.6566, 0.8557], ["O", 0.26, 0.0174, 0.9138], ["O", 0.3602, 0.1697, 0.6388], ["Ta", 0.4374, 0.1229, 0.7657], ["Si", 0.9761, 0.7999, 0.9439], ["O", 0.9548, 0.4689, 0.9638], ["O", 0.3432, 0.6252, 0.6348], ["O", 0.3228, 0.8958, 0.6915], ["Ta", 0.9506, 0.5394, 0.7932], ["O", 0.3993, 0.3689, 0.8587], ["Si", 0.9052, 0.3446, 0.9], ["O", 0.75, 0.7659, 0.8488], ["O", 0.0047, 0.296, 0.9162], ["O", 0.2753, 0.1822, 0.7538], ["O", 0.4895, 0.2474, 0.796], ["O", 0.2835, 0.6034, 0.9075], ["Si", 0.9401, 0.7431, 0.742], ["Ta", 0.5574, 0.6498, 0.7826], ["O", 0.9832, 0.4904, 0.6372], ["O", 0.5688, 0.1059, 0.8389], ["Ta", 0.3597, 0.0033, 0.6575], ["Ta", 0.5374, 0.3463, 0.6581], ["O", 0.4578, 0.4828, 0.9622], ["Si", 0.2673, 0.3314, 0.8791], ["O", 0.4976, 0.0003, 0.7751], ["O", 0.8399, 0.247, 0.731], ["O", 0.7877, 0.3679, 0.686], ["O", 0.9248, 0.1536, 0.9654], ["O", 0.1713, 0.3961, 0.9618], ["O", 0.3728, 0.4881, 0.7661], ["Si", 0.6123, 0.3883, 0.8123], ["O", 0.4489, 0.6518, 0.8631], ["O", 0.3206, 0.7571, 0.743], ["O", 0.5116, 0.1819, 0.6794], ["O", 0.9644, 0.5699, 0.8329], ["O", 0.1192, 0.8338, 0.9606], ["O", 0.885, 0.1575, 0.6364], ["O", 0.3285, 0.3897, 0.9119], ["O", 0.8163, 0.6523, 0.7205], ["O", 0.4514, 0.4467, 0.639], ["O", 0.2902, 0.0143, 0.8585], ["Si", 0.9971, 0.3697, 0.7416], ["O", 0.0083, 0.0892, 0.7958], ["O", 0.1422, 0.1678, 0.9417], ["O", 0.9021, 0.6483, 0.7705], ["O", 0.256, 0.9649, 0.7747], ["O", 0.3857, 0.1799, 0.9615], ["Ta", 0.3278, 0.517, 0.6673], ["O", 0.9921, 0.883, 0.9147], ["Ta", 0.0921, 0.0051, 0.777], ["Ta", 0.8008, 0.9477, 0.6629], ["O", 0.6426, 0.5018, 0.6797], ["O", 0.1985, 0.418, 0.8662], ["O", 0.5602, 0.6909, 0.9202], ["O", 0.2201, 0.5905, 0.6851], ["O", 0.7331, 0.7991, 0.7949], ["Ta", 0.1209, 0.9544, 0.8815], ["O", 0.8062, 0.2184, 0.8785], ["O", 0.4876, 0.9906, 0.6358], ["O", 0.622, 0.3726, 0.8464], ["O", 0.6354, 0.5492, 0.8852], ["O", 0.7989, 0.3649, 0.9202], ["Ta", 0.679, 0.0471, 0.8621], ["O", 0.4472, 0.7273, 0.7946], ["O", 0.7537, 0.4104, 0.7982], ["O", 0.478, 0.9253, 0.8733], ["O", 0.3455, 0.8783, 0.8221], ["O", 0.199, 0.886, 0.6367], ["O", 0.2858, 0.3664, 0.6946], ["Si", 0.0537, 0.6218, 0.862], ["Ta", 0.3063, 0.3568, 0.737], ["Ta", 0.6373, 0.6247, 0.7094], ["O", 0.6859, 0.4124, 0.9641], ["Si", 0.8297, 0.4717, 0.9464], ["O", 0.5011, 0.4427, 0.7259], ["Ta", 0.982, 0.4901, 0.6768], ["Si", 0.2848, 0.5867, 0.8735], ["O", 0.0458, 0.677, 0.6827], ["Ta", 0.3225, 0.196, 0.9256], ["Si", 0.0213, 0.2301, 0.6585]]}, "structure_after_r2scan": {"lattice_angstrom": [[9.567, 5.524, 0.0], [-9.567, 5.524, 0.0], [0.0, 0.0, 46.862]], "sites_fractional": [["Ga", 0.001, 0.5021, 0.5986], ["Ga", 0.1741, 0.84, 0.5999], ["Ga", 0.99, 0.9905, 0.6004], ["Ga", 0.1671, 0.3343, 0.598], ["Ga", 0.3366, 0.6663, 0.5965], ["Ga", 0.336, 0.1683, 0.6009], ["Ga", 0.4939, 0.4949, 0.5998], ["Ga", 0.6658, 0.8391, 0.5994], ["Ga", 0.5035, 0.0003, 0.5968], ["Ga", 0.6664, 0.3339, 0.5975], ["Ga", 0.8343, 0.671, 0.595], ["Ga", 0.8398, 0.1676, 0.598], ["N", 0.1685, 0.6701, 0.5859], ["N", 0.3377, 0.0055, 0.5845], ["N", 0.1633, 0.161, 0.5876], ["N", 0.3328, 0.4958, 0.5836], ["N", 0.5003, 0.8342, 0.5835], ["N", 0.4984, 0.3329, 0.5846], ["N", 0.6635, 0.6665, 0.5871], ["N", 0.8327, 0.9999, 0.5835], ["N", 0.6727, 0.1694, 0.5853], ["N", 0.8337, 0.5031, 0.5849], ["N", 0.0045, 0.8325, 0.585], ["N", 0.0025, 0.3375, 0.5844], ["Ga", 0.1669, 0.6677, 0.5439], ["Ga", 0.3339, 0.0013, 0.5435], ["Ga", 0.1663, 0.1653, 0.5447], ["Ga", 0.3332, 0.4989, 0.5429], ["Ga", 0.5004, 0.8338, 0.5428], ["Ga", 0.4987, 0.3328, 0.5436], ["Ga", 0.6648, 0.6666, 0.5438], ["Ga", 0.8334, 0.0, 0.5431], ["Ga", 0.6679, 0.1668, 0.5435], ["Ga", 0.8335, 0.4999, 0.543], ["Ga", 0.002, 0.8345, 0.5432], ["Ga", 0.0004, 0.3338, 0.5432], ["N", 0.0, 0.5, 0.5296], ["N", 0.1667, 0.8333, 0.5296], ["N", 0.0, 0.0, 0.5296], ["N", 0.1667, 0.3333, 0.5296], ["N", 0.3333, 0.6667, 0.5296], ["N", 0.3333, 0.1667, 0.5296], ["N", 0.5, 0.5, 0.5296], ["N", 0.6667, 0.8333, 0.5296], ["N", 0.5, 0.0, 0.5296], ["N", 0.6667, 0.3333, 0.5296], ["N", 0.8333, 0.6667, 0.5296], ["N", 0.8333, 0.1667, 0.5296], ["Ga", 0.0, 0.5, 0.4879], ["Ga", 0.1667, 0.8333, 0.4879], ["Ga", 0.0, 0.0, 0.4879], ["Ga", 0.1667, 0.3333, 0.4879], ["Ga", 0.3333, 0.6667, 0.4879], ["Ga", 0.3333, 0.1667, 0.4879], ["Ga", 0.5, 0.5, 0.4879], ["Ga", 0.6667, 0.8333, 0.4879], ["Ga", 0.5, 0.0, 0.4879], ["Ga", 0.6667, 0.3333, 0.4879], ["Ga", 0.8333, 0.6667, 0.4879], ["Ga", 0.8333, 0.1667, 0.4879], ["N", 0.1667, 0.6667, 0.4742], ["N", 0.3333, 1.0, 0.4742], ["N", 0.1667, 0.1667, 0.4742], ["N", 0.3333, 0.5, 0.4742], ["N", 0.5, 0.8333, 0.4742], ["N", 0.5, 0.3333, 0.4742], ["N", 0.6667, 0.6667, 0.4742], ["N", 0.8333, 1.0, 0.4742], ["N", 0.6667, 0.1667, 0.4742], ["N", 0.8333, 0.5, 0.4742], ["N", 0.0, 0.8333, 0.4742], ["N", 1.0, 0.3333, 0.4742], ["Ga", 0.1667, 0.6667, 0.4325], ["Ga", 0.3333, 1.0, 0.4325], ["Ga", 0.1667, 0.1667, 0.4325], ["Ga", 0.3333, 0.5, 0.4325], ["Ga", 0.5, 0.8333, 0.4325], ["Ga", 0.5, 0.3333, 0.4325], ["Ga", 0.6667, 0.6667, 0.4325], ["Ga", 0.8333, 1.0, 0.4325], ["Ga", 0.6667, 0.1667, 0.4325], ["Ga", 0.8333, 0.5, 0.4325], ["Ga", 0.0, 0.8333, 0.4325], ["Ga", 1.0, 0.3333, 0.4325], ["N", 0.0, 0.5, 0.4188], ["N", 0.1667, 0.8333, 0.4188], ["N", 0.0, 0.0, 0.4188], ["N", 0.1667, 0.3333, 0.4188], ["N", 0.3333, 0.6667, 0.4188], ["N", 0.3333, 0.1667, 0.4188], ["N", 0.5, 0.5, 0.4188], ["N", 0.6667, 0.8333, 0.4188], ["N", 0.5, 0.0, 0.4188], ["N", 0.6667, 0.3333, 0.4188], ["N", 0.8333, 0.6667, 0.4188], ["N", 0.8333, 0.1667, 0.4188], ["Ga", 0.0, 0.5, 0.377], ["Ga", 0.1667, 0.8333, 0.377], ["Ga", 0.0, 0.0, 0.377], ["Ga", 0.1667, 0.3333, 0.377], ["Ga", 0.3333, 0.6667, 0.377], ["Ga", 0.3333, 0.1667, 0.377], ["Ga", 0.5, 0.5, 0.377], ["Ga", 0.6667, 0.8333, 0.377], ["Ga", 0.5, 0.0, 0.377], ["Ga", 0.6667, 0.3333, 0.377], ["Ga", 0.8333, 0.6667, 0.377], ["Ga", 0.8333, 0.1667, 0.377], ["N", 0.1667, 0.6667, 0.3634], ["N", 0.3333, 1.0, 0.3634], ["N", 0.1667, 0.1667, 0.3634], ["N", 0.3333, 0.5, 0.3634], ["N", 0.5, 0.8333, 0.3634], ["N", 0.5, 0.3333, 0.3634], ["N", 0.6667, 0.6667, 0.3634], ["N", 0.8333, 1.0, 0.3634], ["N", 0.6667, 0.1667, 0.3634], ["N", 0.8333, 0.5, 0.3634], ["N", 0.0, 0.8333, 0.3634], ["N", 1.0, 0.3333, 0.3634], ["H", 0.3333, 1.0, 0.3416], ["H", 0.1667, 0.1667, 0.3416], ["H", 0.3333, 0.5, 0.3416], ["H", 0.5, 0.8333, 0.3416], ["H", 0.6667, 0.6667, 0.3416], ["H", 0.6667, 0.1667, 0.3416], ["H", 0.8333, 0.5, 0.3416], ["H", 0.0, 0.8333, 0.3416], ["H", 1.0, 0.3333, 0.3416], ["Ga", 0.9991, 0.4993, 0.0015], ["Ga", 0.1596, 0.8311, 0.9987], ["Ga", 0.9904, 0.9908, 0.9979], ["Ga", 0.1683, 0.3387, 0.9993], ["Ga", 0.3314, 0.6633, 0.0005], ["Ga", 0.3345, 0.1675, 0.9978], ["Ga", 0.4927, 0.4917, 0.9995], ["Ga", 0.67, 0.8326, 0.0047], ["Ga", 0.501, 0.0025, 0.0058], ["Ga", 0.6668, 0.3379, 0.0007], ["Ga", 0.8372, 0.671, 0.9986], ["Ga", 0.8461, 0.1704, 0.9992], ["N", 0.1681, 0.6693, 0.0131], ["N", 0.3313, 0.9976, 0.0129], ["N", 0.1625, 0.1631, 0.0106], ["N", 0.3326, 0.4997, 0.0151], ["N", 0.502, 0.8345, 0.0135], ["N", 0.4976, 0.3295, 0.0144], ["N", 0.6644, 0.6621, 0.0119], ["N", 0.8319, 0.999, 0.0148], ["N", 0.6728, 0.1682, 0.0121], ["N", 0.8331, 0.5046, 0.0149], ["N", 0.9996, 0.8322, 0.0155], ["N", 0.0029, 0.3355, 0.0151], ["Ga", 0.1662, 0.6672, 0.0549], ["Ga", 0.3305, 0.9995, 0.0553], ["Ga", 0.1656, 0.166, 0.0537], ["Ga", 0.3326, 0.499, 0.0557], ["Ga", 0.4993, 0.8321, 0.0564], ["Ga", 0.4992, 0.3326, 0.0553], ["Ga", 0.6668, 0.664, 0.0551], ["Ga", 0.8349, 0.001, 0.056], ["Ga", 0.6699, 0.169, 0.0553], ["Ga", 0.8339, 0.5017, 0.0556], ["Ga", 0.9997, 0.8329, 0.0556], ["Ga", 0.0012, 0.3341, 0.0557], ["N", 0.0, 0.5, 0.0691], ["N", 0.1667, 0.8333, 0.0691], ["N", 0.0, 0.0, 0.0691], ["N", 0.1667, 0.3333, 0.0691], ["N", 0.3333, 0.6667, 0.0691], ["N", 0.3333, 0.1667, 0.0691], ["N", 0.5, 0.5, 0.0691], ["N", 0.6667, 0.8333, 0.0691], ["N", 0.5, 0.0, 0.0691], ["N", 0.6667, 0.3333, 0.0691], ["N", 0.8333, 0.6667, 0.0691], ["N", 0.8333, 0.1667, 0.0691], ["Ga", 0.0, 0.5, 0.1108], ["Ga", 0.1667, 0.8333, 0.1108], ["Ga", 0.0, 0.0, 0.1108], ["Ga", 0.1667, 0.3333, 0.1108], ["Ga", 0.3333, 0.6667, 0.1108], ["Ga", 0.3333, 0.1667, 0.1108], ["Ga", 0.5, 0.5, 0.1108], ["Ga", 0.6667, 0.8333, 0.1108], ["Ga", 0.5, 0.0, 0.1108], ["Ga", 0.6667, 0.3333, 0.1108], ["Ga", 0.8333, 0.6667, 0.1108], ["Ga", 0.8333, 0.1667, 0.1108], ["N", 0.1667, 0.6667, 0.1245], ["N", 0.3333, 1.0, 0.1245], ["N", 0.1667, 0.1667, 0.1245], ["N", 0.3333, 0.5, 0.1245], ["N", 0.5, 0.8333, 0.1245], ["N", 0.5, 0.3333, 0.1245], ["N", 0.6667, 0.6667, 0.1245], ["N", 0.8333, 1.0, 0.1245], ["N", 0.6667, 0.1667, 0.1245], ["N", 0.8333, 0.5, 0.1245], ["N", 0.0, 0.8333, 0.1245], ["N", 1.0, 0.3333, 0.1245], ["Ga", 0.1667, 0.6667, 0.1663], ["Ga", 0.3333, 1.0, 0.1663], ["Ga", 0.1667, 0.1667, 0.1663], ["Ga", 0.3333, 0.5, 0.1663], ["Ga", 0.5, 0.8333, 0.1663], ["Ga", 0.5, 0.3333, 0.1663], ["Ga", 0.6667, 0.6667, 0.1663], ["Ga", 0.8333, 1.0, 0.1663], ["Ga", 0.6667, 0.1667, 0.1663], ["Ga", 0.8333, 0.5, 0.1663], ["Ga", 0.0, 0.8333, 0.1663], ["Ga", 1.0, 0.3333, 0.1663], ["N", 0.0, 0.5, 0.1799], ["N", 0.1667, 0.8333, 0.1799], ["N", 0.0, 0.0, 0.1799], ["N", 0.1667, 0.3333, 0.1799], ["N", 0.3333, 0.6667, 0.1799], ["N", 0.3333, 0.1667, 0.1799], ["N", 0.5, 0.5, 0.1799], ["N", 0.6667, 0.8333, 0.1799], ["N", 0.5, 0.0, 0.1799], ["N", 0.6667, 0.3333, 0.1799], ["N", 0.8333, 0.6667, 0.1799], ["N", 0.8333, 0.1667, 0.1799], ["Ga", 0.0, 0.5, 0.2217], ["Ga", 0.1667, 0.8333, 0.2217], ["Ga", 0.0, 0.0, 0.2217], ["Ga", 0.1667, 0.3333, 0.2217], ["Ga", 0.3333, 0.6667, 0.2217], ["Ga", 0.3333, 0.1667, 0.2217], ["Ga", 0.5, 0.5, 0.2217], ["Ga", 0.6667, 0.8333, 0.2217], ["Ga", 0.5, 0.0, 0.2217], ["Ga", 0.6667, 0.3333, 0.2217], ["Ga", 0.8333, 0.6667, 0.2217], ["Ga", 0.8333, 0.1667, 0.2217], ["N", 0.1667, 0.6667, 0.2353], ["N", 0.3333, 1.0, 0.2353], ["N", 0.1667, 0.1667, 0.2353], ["N", 0.3333, 0.5, 0.2353], ["N", 0.5, 0.8333, 0.2353], ["N", 0.5, 0.3333, 0.2353], ["N", 0.6667, 0.6667, 0.2353], ["N", 0.8333, 1.0, 0.2353], ["N", 0.6667, 0.1667, 0.2353], ["N", 0.8333, 0.5, 0.2353], ["N", 0.0, 0.8333, 0.2353], ["N", 1.0, 0.3333, 0.2353], ["H", 0.3333, 1.0, 0.2571], ["H", 0.1667, 0.1667, 0.2571], ["H", 0.3333, 0.5, 0.2571], ["H", 0.5, 0.8333, 0.2571], ["H", 0.6667, 0.6667, 0.2571], ["H", 0.6667, 0.1667, 0.2571], ["H", 0.8333, 0.5, 0.2571], ["H", 0.0, 0.8333, 0.2571], ["H", 1.0, 0.3333, 0.2571], ["O", 0.911, 0.9106, 0.6344], ["Ta", 0.2226, 0.7221, 0.7098], ["O", 0.9711, 0.819, 0.808], ["O", 0.1654, 0.3455, 0.6376], ["O", 0.853, 0.6315, 0.9556], ["O", 0.9805, 0.9381, 0.8568], ["O", 0.6456, 0.665, 0.7413], ["Ta", 0.3422, 0.7648, 0.7816], ["O", 0.0125, 0.3386, 0.6798], ["Ta", 0.7035, 0.1974, 0.7052], ["O", 0.1438, 0.3232, 0.7346], ["O", 0.6807, 0.8831, 0.8887], ["Si", 0.0441, 0.2363, 0.9432], ["O", 0.0039, 0.1049, 0.6737], ["O", 0.3601, 0.6677, 0.9628], ["O", 0.5803, 0.1751, 0.7361], ["O", 0.119, 0.7805, 0.7336], ["Ta", 0.3655, 0.5389, 0.9375], ["O", 0.0019, 0.3891, 0.7718], ["Ta", 0.606, 0.6854, 0.8819], ["O", 0.6533, 0.3437, 0.6357], ["O", 0.955, 0.8677, 0.7479], ["O", 0.7696, 0.826, 0.6897], ["Si", 0.3953, 0.9367, 0.8475], ["O", 0.606, 0.4963, 0.8013], ["Ta", 0.8432, 0.8907, 0.8267], ["O", 0.8937, 0.8686, 0.9677], ["O", 0.7604, 0.0023, 0.8375], ["O", 0.66, 0.8759, 0.6367], ["O", 0.1824, 0.1383, 0.8834], ["O", 0.1521, 0.6608, 0.7851], ["Si", 0.5362, 0.3639, 0.8729], ["O", 0.0475, 0.5061, 0.7212], ["O", 0.7142, 0.0604, 0.6845], ["O", 0.0362, 0.7151, 0.8748], ["O", 0.9667, 0.4369, 0.8731], ["O", 0.4768, 0.2491, 0.899], ["O", 0.5018, 0.6363, 0.686], ["O", 0.2034, 0.631, 0.8552], ["O", 0.2417, 0.987, 0.9123], ["O", 0.3678, 0.177, 0.6409], ["Ta", 0.4256, 0.1184, 0.7622], ["Si", 0.9695, 0.8051, 0.947], ["O", 0.966, 0.4732, 0.9639], ["O", 0.3672, 0.6455, 0.6331], ["O", 0.3443, 0.8968, 0.6919], ["Ta", 0.9542, 0.5148, 0.7888], ["O", 0.396, 0.3445, 0.8568], ["Si", 0.89, 0.3334, 0.8993], ["O", 0.7219, 0.7318, 0.8491], ["O", 0.9923, 0.2901, 0.916], ["O", 0.324, 0.1743, 0.735], ["O", 0.5021, 0.2318, 0.7939], ["O", 0.26, 0.567, 0.9071], ["Si", 0.9542, 0.7251, 0.7381], ["Ta", 0.5758, 0.62, 0.7783], ["O", 0.9789, 0.495, 0.6371], ["O", 0.5502, 0.0765, 0.8425], ["Ta", 0.3738, 0.0116, 0.6587], ["Ta", 0.5413, 0.3589, 0.6628], ["O", 0.4453, 0.46, 0.9626], ["Si", 0.2608, 0.3029, 0.8766], ["O", 0.4282, 0.9517, 0.7663], ["O", 0.861, 0.2428, 0.7286], ["O", 0.7881, 0.3776, 0.6882], ["O", 0.9132, 0.1514, 0.965], ["O", 0.1664, 0.377, 0.9604], ["O", 0.4163, 0.4533, 0.7566], ["Si", 0.6252, 0.3651, 0.8115], ["O", 0.4348, 0.6212, 0.8641], ["O", 0.3277, 0.7107, 0.74], ["O", 0.52, 0.1837, 0.6814], ["O", 0.9732, 0.5681, 0.8274], ["O", 0.1151, 0.8342, 0.9614], ["O", 0.8884, 0.1634, 0.6356], ["O", 0.3175, 0.361, 0.9101], ["O", 0.8461, 0.6468, 0.7129], ["O", 0.456, 0.4508, 0.6387], ["O", 0.261, 0.9522, 0.8555], ["Si", 0.0203, 0.3631, 0.7378], ["O", 0.9766, 0.0527, 0.7994], ["O", 0.1212, 0.1452, 0.9385], ["O", 0.8988, 0.612, 0.7644], ["O", 0.2431, 0.0251, 0.7815], ["O", 0.3651, 0.1618, 0.9602], ["Ta", 0.3469, 0.5304, 0.6639], ["O", 0.9709, 0.8392, 0.914], ["Ta", 0.0508, 0.9561, 0.7818], ["Ta", 0.8104, 0.9609, 0.6622], ["O", 0.6896, 0.5513, 0.6661], ["O", 0.19, 0.3884, 0.8643], ["O", 0.5383, 0.658, 0.9213], ["O", 0.229, 0.5886, 0.6822], ["O", 0.7207, 0.7874, 0.7946], ["Ta", 0.1038, 0.9117, 0.8804], ["O", 0.7592, 0.1861, 0.8885], ["O", 0.5006, 0.0027, 0.636], ["O", 0.6241, 0.3527, 0.846], ["O", 0.6233, 0.5201, 0.8864], ["O", 0.8323, 0.4213, 0.9169], ["Ta", 0.6555, 0.0191, 0.8674], ["O", 0.4391, 0.6675, 0.7895], ["O", 0.7654, 0.3784, 0.7982], ["O", 0.4547, 0.8826, 0.8739], ["O", 0.3655, 0.8451, 0.8186], ["O", 0.2129, 0.8916, 0.6376], ["O", 0.2929, 0.3586, 0.686], ["Si", 0.0407, 0.5898, 0.8584], ["Ta", 0.3266, 0.3406, 0.7259], ["Ta", 0.6718, 0.6322, 0.7011], ["O", 0.6842, 0.3619, 0.9628], ["Si", 0.8328, 0.4689, 0.9491], ["O", 0.5265, 0.4205, 0.7061], ["Ta", 0.9813, 0.4941, 0.6766], ["Si", 0.2696, 0.5549, 0.8731], ["O", 0.0648, 0.6839, 0.6826], ["Ta", 0.3058, 0.1691, 0.9232], ["Si", 0.0277, 0.2413, 0.6569]]}, "definitions": "The barrier for holes is the channel's valence edge less the insulator's, and that for electrons is the insulator's conduction edge less the channel's. By our own rule, the glass's valence edge passes over one filled level for every 20 anions, which in oxides usually puts it 0.2 to 0.7 eV under the highest, and with nitrogen can put it further. Its conduction edge passes over up to as many empty levels that are spread over fewer than ten atoms.", "run_times": ["r²SCAN and HSE06 on the channel's crystal (4 atoms): 11 s on 16 vCPUs (Intel Xeon).", "melt, quench and vibrations of the glass with PET-MAD, 6 runs (99 atoms): 1,942 to 2,043 s each on 4 vCPUs (AMD EPYC).", "r²SCAN relaxation of the glass in the DFT code, 6 runs (99 atoms): 217 to 488 s each on 16 vCPUs (AMD EPYC, Intel Xeon).", "levels of the glass in the DFT code, once with HSE06 and twice with dielectric-dependent PBE0, 6 runs (99 atoms): 219 to 528 s each on 16 vCPUs (AMD EPYC, Intel Xeon).", "melt and quench of the insulator on the channel with PET-MAD, 10 runs (286 atoms): 1,138 to 2,515 s each on 16 vCPUs (AMD EPYC).", "r²SCAN relaxation of the stack in the DFT code, 10 runs (376 atoms): 406 to 1,459 s each on 16 vCPUs (AMD EPYC, Intel Xeon)."]}